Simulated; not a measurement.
{"formula": "CaScMo2O8", "space_group": "I-4", "property": "orbital make-up of the electronic states", "method": {"name": "r²SCAN+U (U = 2.7 eV on Mo), with Löwdin's projections of the states", "program": "our DFT code", "known_error": "In our tests on eleven compounds of Cr to Ni, VASP's U, which acts on other orbitals than our DFT code's, gave the d states 1 to 9 points more of the valence edge, in one made the lowest empty state another band's, and moved the d states' centre up by up to 0.4 eV and the anion's p down by up to 0.6 in the five where those were compared, while another choice of orbitals often changes a share by 10 to 60% of itself."}, "notes": ["Our DFT code projects the states on free atoms' orbitals, made orthogonal by Löwdin's method, and our own script averages over energy, so counts and shares are approximate.", "A shell's centre is the mean energy of the middle 80% of its filled states, over all its element's atoms, and its marks are the means around their 10% and 90% points. Its count includes its share of the bonds, so a formally empty shell has one too.", "What a shell has below the lowest energy that is counted, as in the 2s bands of N, O and F, is left out, so its count can be short.", "Energies are from the valence-band top, and states are counted down to −12 eV. A shell may have gaps between its marks, so its centre is a mean and needn't be a level. Weight in a distant band can pull a mark far out, and the centre too.", "The U lowers the filled states of the shell that it acts on and raises the empty ones, so these figures depend on its size.", "The shares of the highest filled and the lowest empty state are means over any states that are degenerate with them. Those within 0.3 eV can differ, since a flatter band nearby can outweigh that state.", "The rest of the states lies in shells that aren't named, such as most elements' outer s, or in no orbital, as between the atoms. Most metals' empty p shells aren't projected on, so their neighbours' counts and shares take in part of that weight.", "The empty d shell of Ca is projected on for the shares, and not for the counts.", "The d shells of Ca and Sc are wide enough to take in part of the neighbours' states, so their weight in the filled states can be too high.", "The remaining notes are on the crystal's structure and ground state.", "The gap in r²SCAN+U may be too narrow, but a U on Mo or W can also open a gap in a crystal that is really a metal.", "r²SCAN+U can choose the wrong magnetic order, or give one to a crystal that really has none.", "A U can give moments to a compound with one d electron that really has none, as it does the metal SrVO₃, and VO₂, whose ions really pair."], "caution": "The crystal's structure or ground state is in some doubt; see the notes after the results.", "structure": {"cell": {"a": 5.067, "c": 11.047}, "sites": [["Ca", "2a", 0, 0, 0], ["Sc", "2c", 0, 0.5, 0.25], ["Mo", "2b", 0, 0, 0.5], ["Mo", "2d", 0, 0.5, 0.75], ["O", "8g", 0.1648, 0.2445, 0.4123], ["O", "8g", 0.1895, 0.761, 0.8288]], "relaxed_in": "r²SCAN+U (U = 2.7 eV on Mo)", "starting_structure": "a calculated one from the Alexandria database"}, "values": {"filled_shells": {"Sc 3d": {"electrons_per_atom": 1.1, "centre_eV": -4.66, "lower_mark_eV": -6.6, "upper_mark_eV": -2.4}, "Mo 4d": {"electrons_per_atom": 3.4, "centre_eV": -5.73, "lower_mark_eV": -6.9, "upper_mark_eV": -2.5}, "O 2p": {"electrons_per_atom": 4.9, "centre_eV": -4.28, "lower_mark_eV": -6.6, "upper_mark_eV": -2.4}}, "shares_within_0.3_eV_of_the_valence_band_top_percent": {"Mo 4d": 48, "O 2p": 42, "Sc 3d": 5, "Ca 3d": 1, "the rest": 5}, "shares_within_0.3_eV_of_the_conduction_band_bottom_percent": {"Mo 4d": 58, "O 2p": 28, "Sc 3d": 8, "Ca 3d": 2, "the rest": 5}, "shares_of_the_highest_filled_state_percent": {"Mo 4d": 48, "O 2p": 42, "Sc 3d": 4, "the rest": 6}, "shares_of_the_lowest_empty_state_percent": {"Mo 4d": 59, "O 2p": 25, "Sc 3d": 8, "Ca 3d": 4, "the rest": 3}}, "ground_state": {"method": "r²SCAN+U", "program": "our DFT code", "energy_above_hull_meV_per_atom": 64, "magnetic_order": "antiferromagnetic"}, "notes_on_the_results": {"notes": ["The remaining notes are on the crystal's structure and ground state.", "The electrons with a U may settle in several states, and this is the lowest that a search found in this cell."]}, "run_times": {"this_property": ["Our DFT code, r²SCAN+U single point with density of states, 2 runs (24 atoms, 90 k-points, 720-point k-mesh for the density of states, spin-polarised): 2.8 to 8.9 min each on 16 vCPUs (AMD EPYC).", "Of these, the runs added for the analysis of the shells (methods run: r²SCAN+U) used 2.4 vCPU-hours.", "Of these, the runs added for the analysis of the band edges (methods run: r²SCAN+U) used 45 vCPU-minutes.", "A calculation may also rest on runs that weren't added for it."]}}